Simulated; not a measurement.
{"material": "amorphous SiO₂/largely crystalline HfO₂ with an oxide layer of 75% Lu and 25% Gd", "family": "dipole layers between amorphous silica and largely crystalline hafnia", "design": {"dopant": "Lu", "codopant": "Gd", "share": 25}, "added_cations_1e14_per_cm2": {"Gd": 1.81, "Lu": 5.44}, "method": "Learned potentials made this structure. NEP89 quenched the two films, and PET-MAD relaxed them, and then, with every mass set to 25 u, melted the middle of the stack at 5000 K, held it at 3200 K for 4.5 ps, cooled it to 1400 K in 9 ps and then to 100 K, and relaxed it. r²SCAN in VASP at 420 eV (PAW, Γ point, dipole correction) then relaxed it for up to 12 steps, towards 0.12 eV/Å. Atoms tagged 0 stayed where the potentials put them, and those tagged 2 moved as one body. A threshold shift is the vacuum step of a blank, which is the same stack with a layer of HfO₂, less this stack's. The learned potential is poor for open 4f shells, so it melted Y in place of Gd, and only the DFT relaxation tells the two apart. There Gd is trivalent, with its 4f electrons held in the core, so their levels are left out of the gap. Our DFT code has no PAW file of Eu, Gd or Yb with 4f in the core, so VASP calculated these cells. The undoped ones are our DFT code's.", "check_against_measurements": "This method missed its check: for six elements, differences between mean shifts were 0.32 V off, where 0.25 was allowed and predicting no change gives 0.44. That supports a large change's direction, and not its size. The other quantities are unchecked. Measured with Gd alone, in other stacks: about −0.35 V from a cap of unknown dose, though +0.11 V without the gate's silicon overlayer (Caraveo-Frescas et al., Applied Physics Letters, 2012). No measured shift was compared for Lu.", "limits": "There is no silicon channel, gate metal or fixed charge, and the layer was put at the interface by hand. The potentials have no explicit long-range electrostatics. PET-MAD's energies favour large dipoles more than r²SCAN's do, so it probably exaggerates differences between layers. The slab's free faces can set its gap. The melt's height is fixed by an assumed volume for each oxide, which the added thickness mostly repeats.", "note": "This is one small glass. Its step scatters from glass to glass by 0.6 to 1.2 V, depending on the layer, so only the mean of many is a prediction. A state's shares are of its weight inside VASP's PAW spheres, and another division would give other shares.", "zero_of_the_shifts": "The blank only adds HfO₂ to HfO₂, which should shift nothing, yet its vacuum step lies 0.26 ± 0.05 V from that of the stack with no layer, for an unknown cause. So the zero of these shifts is unsure by about that much, and those from the blank were mostly more negative than the measured ones.", "threshold_shift_of_all_cells_V": {"mean": -0.373, "standard_error": 0.072, "cells": 128, "mean_from_the_stack_with_no_layer": -0.108}, "r2SCAN": {"vacuum_step_hafnia_less_silica_eV": -1.328, "slab_gap_eV": 4.413, "highest_filled_state_shares": {"O": 0.95, "Si": 0.0, "Hf": 0.03, "Lu": 0.01, "Gd": 0.0}, "lowest_empty_state_shares": {"O": 0.17, "Si": 0.0, "Hf": 0.69, "Lu": 0.02, "Gd": 0.11}, "threshold_shift_V": 0.377, "largest_force_left_eV_per_angstrom": 0.31, "dopants": {"Gd": {"effective_coordination_number": 5.62, "oxygen_bond_angstrom": 2.313, "share_of_its_oxygens_on_Si": 0.08, "share_of_its_oxygens_on_Hf": 0.75}, "Lu": {"effective_coordination_number": 5.2, "oxygen_bond_angstrom": 2.188, "share_of_its_oxygens_on_Si": 0.36, "share_of_its_oxygens_on_Hf": 0.64}}, "Si_O_Si_bridges": 42, "oxygens_on_one_Si": 12, "O_O_bonds": 0}, "structure_from_the_learned_potentials": {"cell_angstrom": [10.5, 10.5, 29.0], "elements": "O O O O Si O O Si O O O Si O O Si O O Si O O O O O O O O O O Si O Si O Si O O Si O Si O O O O Si O Si O O Si O O Si Si Si O O Si O O O O O Si Si O Si Si O Si Si Si O O O O O O O O O O Hf Hf Hf Hf Hf O Hf O O Hf Hf O O O O O O O O Hf O O O Hf Hf O Hf O O Hf Hf O Hf O O Hf O O O O O O Hf O O Hf Hf Hf O O Hf Hf Hf O Hf O O O O O O O O O O O Lu Lu O O Gd O Lu Lu Gd O O O O Lu O O O Lu", "tags": "01000010101100001000110010110110011101110110101010101000111111100011011021212121222121112212122222112212122111122221211112211211211122221111122111111111111111111111", "positions_angstrom": [[1.927, 1.31, 7.614], [10.386, 3.083, 14.077], [3.949, 4.829, 5.842], [0.362, 1.265, 5.493], [1.901, 1.433, 5.981], [4.692, 8.739, 5.358], [0.298, 5.179, 9.526], [2.369, 4.428, 5.972], [0.777, 9.295, 12.022], [0.579, 6.617, 7.416], [0.834, 3.976, 11.8], [7.782, 5.444, 10.768], [9.398, 4.539, 7.193], [5.057, 4.369, 8.043], [8.849, 8.543, 6.038], [2.846, 0.21, 5.466], [0.606, 6.865, 12.518], [0.757, 1.27, 8.73], [10.086, 7.746, 5.317], [2.122, 8.178, 5.837], [8.08, 9.742, 12.786], [4.617, 2.925, 19.239], [7.41, 8.107, 5.405], [7.438, 3.297, 8.419], [5.258, 2.524, 9.819], [5.612, 6.641, 6.652], [4.699, 7.995, 9.613], [3.678, 9.037, 11.95], [5.364, 5.053, 6.612], [9.485, 0.582, 11.141], [1.051, 2.853, 13.008], [6.166, 9.104, 7.476], [8.04, 3.655, 6.942], [2.469, 3.389, 13.52], [0.401, 2.624, 9.618], [8.822, 7.976, 9.258], [9.86, 1.13, 7.925], [7.402, 8.995, 14.054], [1.134, 1.369, 12.387], [1.2, 0.225, 9.88], [2.357, 2.89, 5.419], [7.995, 9.148, 10.067], [9.245, 3.354, 15.208], [6.804, 4.389, 6.131], [0.544, 0.258, 11.375], [1.598, 4.3, 7.428], [4.211, 6.491, 11.866], [5.981, 8.136, 6.169], [6.926, 0.866, 11.062], [1.528, 5.65, 5.218], [5.376, 1.134, 10.618], [9.491, 1.085, 6.338], [6.04, 3.725, 9.149], [8.904, 10.156, 5.886], [3.611, 9.394, 7.664], [0.962, 7.053, 5.899], [4.469, 1.201, 11.915], [10.269, 7.978, 10.003], [8.187, 6.52, 9.587], [8.874, 4.191, 10.841], [6.382, 4.796, 10.287], [8.083, 10.288, 11.248], [3.773, 7.809, 10.959], [8.875, 8.168, 7.612], [4.966, 9.235, 8.555], [0.256, 5.11, 7.931], [7.509, 6.088, 12.186], [10.411, 3.918, 10.452], [3.306, 9.262, 6.065], [0.817, 7.847, 11.224], [5.089, 0.032, 9.471], [8.444, 2.309, 6.118], [2.605, 6.544, 23.72], [2.717, 0.04, 20.18], [2.6, 1.295, 23.723], [5.835, 7.857, 19.255], [6.102, 8.984, 23.779], [0.476, 2.731, 19.206], [4.35, 1.334, 21.769], [2.621, 5.286, 20.156], [9.603, 5.173, 22.249], [4.353, 2.588, 23.353], [0.854, 7.836, 23.351], [6.043, 4.083, 18.408], [7.851, 7.837, 23.35], [5.073, 0.229, 17.561], [0.87, 6.684, 19.647], [9.629, 0.184, 20.069], [7.852, 1.337, 21.768], [0.853, 2.586, 23.352], [8.024, 6.424, 16.036], [2.603, 8.985, 23.782], [7.734, 7.822, 17.624], [0.854, 4.058, 21.963], [0.849, 1.336, 21.767], [2.603, 3.736, 23.78], [9.601, 6.541, 23.721], [7.85, 6.587, 21.766], [0.827, 10.093, 17.885], [2.502, 10.078, 16.556], [6.101, 6.543, 23.721], [9.603, 3.732, 23.774], [4.373, 5.121, 14.197], [2.605, 10.423, 22.254], [1.02, 0.827, 19.451], [6.102, 1.294, 23.723], [6.102, 5.173, 22.25], [3.014, 4.127, 16.418], [9.439, 5.394, 20.121], [7.768, 6.793, 19.48], [4.337, 0.963, 19.32], [7.852, 9.31, 21.963], [6.103, 10.423, 22.253], [9.603, 8.981, 23.774], [6.103, 3.735, 23.778], [7.877, 1.045, 19.603], [4.35, 6.584, 21.764], [1.055, 9.236, 15.365], [6.206, 5.384, 20.095], [6.041, 6.761, 15.728], [9.89, 3.422, 16.686], [4.352, 4.058, 21.963], [4.352, 7.835, 23.351], [7.241, 9.731, 15.512], [7.843, 5.323, 17.928], [7.853, 2.588, 23.351], [0.361, 7.635, 14.564], [9.631, 4.055, 18.525], [4.353, 9.308, 21.964], [2.538, 7.705, 19.241], [6.783, 1.249, 16.123], [4.209, 6.719, 19.678], [9.604, 10.423, 22.251], [0.856, 9.309, 21.964], [2.603, 5.173, 22.25], [7.852, 4.059, 21.962], [7.79, 2.942, 19.029], [7.995, 0.281, 17.772], [6.126, 0.249, 20.101], [9.947, 7.211, 16.293], [4.525, 5.53, 18.06], [9.603, 1.291, 23.724], [0.852, 6.584, 21.766], [5.559, 1.242, 14.624], [3.04, 0.703, 15.066], [5.911, 3.046, 16.696], [9.49, 9.075, 17.516], [5.798, 8.714, 17.177], [0.758, 5.292, 18.239], [8.396, 7.721, 14.364], [4.043, 2.879, 15.012], [2.222, 7.408, 10.548], [5.833, 6.466, 13.317], [4.325, 10.334, 13.439], [2.5, 3.771, 18.409], [8.255, 2.093, 15.174], [5.877, 8.619, 13.608], [2.629, 1.42, 18.088], [9.686, 7.828, 19.299], [3.748, 6.126, 16.019], [1.985, 6.519, 14.735], [3.709, 8.444, 16.544], [8.487, 4.785, 15.006], [2.543, 5.512, 12.919]]}, "structure_after_r2SCAN": {"cell_angstrom": [10.5, 10.5, 29.0], "elements": "O O O O Si O O Si O O O Si O O Si O O Si O O O O O O O O O O Si O Si O Si O O Si O Si O O O O Si O Si O O Si O O Si Si Si O O Si O O O O O Si Si O Si Si O Si Si Si O O O O O O O O O O Hf Hf Hf Hf Hf O Hf O O Hf Hf O O O O O O O O Hf O O O Hf Hf O Hf O O Hf Hf O Hf O O Hf O O O O O O Hf O O Hf Hf Hf O O Hf Hf Hf O Hf O O O O O O O O O O O Lu Lu O O Gd O Lu Lu Gd O O O O Lu O O O Lu", "tags": "01000010101100001000110010110110011101110110101010101000111111100011011021212121222121112212122222112212122111122221211112211211211122221111122111111111111111111111", "positions_angstrom": [[1.927, 1.31, 7.614], [10.504, 2.857, 13.805], [3.949, 4.829, 5.842], [0.362, 1.265, 5.493], [1.901, 1.433, 5.981], [4.692, 8.739, 5.358], [0.345, 5.17, 9.524], [2.369, 4.428, 5.972], [0.84, 9.128, 11.922], [0.579, 6.617, 7.416], [1.026, 3.884, 11.705], [7.887, 5.368, 10.695], [9.398, 4.539, 7.193], [5.057, 4.369, 8.043], [8.849, 8.543, 6.038], [2.846, 0.21, 5.466], [0.817, 6.659, 12.336], [0.757, 1.27, 8.73], [10.086, 7.746, 5.317], [2.122, 8.178, 5.837], [8.243, 9.658, 12.714], [5.079, 2.522, 18.958], [7.41, 8.107, 5.405], [7.438, 3.297, 8.419], [5.28, 2.5, 9.852], [5.612, 6.641, 6.652], [4.791, 7.926, 9.528], [3.768, 8.885, 11.867], [5.364, 5.053, 6.612], [9.576, 0.482, 11.046], [1.235, 2.67, 12.835], [6.166, 9.104, 7.476], [8.04, 3.655, 6.942], [2.635, 3.184, 13.387], [0.448, 2.598, 9.606], [8.83, 7.9, 9.224], [9.86, 1.13, 7.925], [7.634, 8.739, 13.89], [1.311, 1.192, 12.229], [1.242, 0.135, 9.775], [2.357, 2.89, 5.419], [8.001, 9.045, 10.055], [9.409, 3.038, 14.977], [6.804, 4.389, 6.131], [0.625, 0.098, 11.276], [1.598, 4.3, 7.428], [4.266, 6.35, 11.678], [5.981, 8.136, 6.169], [7.004, 0.803, 11.016], [1.528, 5.65, 5.218], [5.441, 1.098, 10.638], [9.491, 1.085, 6.338], [6.039, 3.707, 9.153], [8.904, 10.156, 5.886], [3.611, 9.394, 7.664], [0.962, 7.053, 5.899], [4.599, 1.124, 11.993], [10.283, 7.872, 9.942], [8.226, 6.408, 9.47], [8.958, 4.114, 10.822], [6.434, 4.735, 10.332], [8.162, 10.217, 11.189], [3.827, 7.692, 10.827], [8.875, 8.168, 7.612], [4.966, 9.235, 8.555], [0.256, 5.11, 7.931], [7.718, 6.089, 12.092], [10.5, 3.891, 10.436], [3.306, 9.262, 6.065], [0.907, 7.705, 11.077], [5.081, 0.002, 9.51], [8.444, 2.309, 6.118], [3.078, 6.129, 23.412], [3.176, -0.342, 19.901], [3.074, 0.88, 23.414], [6.249, 7.468, 18.992], [6.576, 8.569, 23.47], [0.862, 2.306, 18.842], [4.823, 0.919, 21.46], [3.084, 4.892, 19.874], [10.077, 4.758, 21.94], [4.826, 2.172, 23.044], [1.327, 7.421, 23.042], [6.48, 3.719, 18.129], [8.325, 7.422, 23.042], [5.62, -0.088, 17.346], [1.302, 6.29, 19.349], [10.075, -0.202, 19.822], [8.325, 0.922, 21.459], [1.326, 2.171, 23.043], [8.308, 6.108, 15.768], [3.077, 8.57, 23.474], [8.11, 7.49, 17.348], [1.328, 3.643, 21.654], [1.322, 0.92, 21.458], [3.077, 3.321, 23.472], [10.075, 6.126, 23.412], [8.323, 6.171, 21.457], [1.219, 9.656, 17.747], [2.766, 9.763, 16.346], [6.574, 6.128, 23.412], [10.076, 3.317, 23.465], [4.598, 4.887, 13.922], [3.079, 10.008, 21.945], [1.447, 0.44, 19.224], [6.576, 0.879, 23.414], [6.576, 4.758, 21.941], [3.406, 3.819, 16.128], [9.901, 4.997, 19.835], [8.195, 6.43, 19.182], [4.808, 0.581, 19.089], [8.326, 8.895, 21.654], [6.576, 10.008, 21.944], [10.077, 8.566, 23.465], [6.577, 3.32, 23.469], [8.347, 0.67, 19.301], [4.824, 6.169, 21.455], [1.16, 8.973, 15.279], [6.639, 5.001, 19.81], [6.318, 6.492, 15.454], [10.177, 3.172, 16.384], [4.826, 3.642, 21.655], [4.826, 7.42, 23.042], [7.414, 9.372, 15.378], [8.24, 4.989, 17.656], [8.327, 2.172, 23.043], [0.622, 7.368, 14.356], [10.05, 3.69, 18.241], [4.826, 8.893, 21.655], [2.979, 7.277, 18.924], [7.065, 0.88, 15.954], [4.653, 6.314, 19.395], [10.078, 10.008, 21.942], [1.33, 8.894, 21.656], [3.077, 4.757, 21.942], [8.326, 3.644, 21.653], [8.208, 2.566, 18.718], [8.517, -0.086, 17.501], [6.602, -0.13, 19.82], [10.259, 6.75, 16.006], [4.952, 5.151, 17.764], [10.076, 0.876, 23.415], [1.325, 6.169, 21.458], [5.879, 0.88, 14.438], [3.287, 0.406, 14.868], [6.262, 2.722, 16.433], [9.915, 8.692, 17.208], [6.15, 8.351, 16.941], [1.201, 4.895, 17.965], [8.724, 7.539, 14.192], [4.406, 2.599, 14.634], [2.296, 7.395, 10.311], [5.95, 6.289, 13.07], [4.569, 10.051, 13.351], [2.946, 3.356, 18.126], [8.538, 1.704, 14.987], [6.118, 8.373, 13.385], [3.065, 0.976, 17.808], [10.113, 7.404, 18.974], [4.06, 5.81, 15.781], [2.287, 6.305, 14.526], [4.035, 8.205, 16.282], [8.581, 4.427, 14.773], [2.729, 5.263, 12.749]]}, "run_times": ["melt and quench of 2 cells with the learned potential PET-MAD, 64 runs (164 atoms): 4,223 to 5,994 s each on 4 vCPUs (AMD EPYC).", "r²SCAN relaxation in VASP, 128 runs (164 atoms): 2,207 to 19,687 s each on 16 vCPUs (AMD EPYC, Intel Xeon).", "HSE06 single point in VASP, 4 runs (164 atoms): 1,446 to 2,193 s each on 16 vCPUs (AMD EPYC)."]}